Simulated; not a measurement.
{"formula": "Ba3Sr12La", "space_group": "P4/mmm", "property": "magnetic ground state among collinear orders", "method": {"name": "r²SCAN", "program": "dft", "known_error": "On metals with no moment on V to Ni or in an f shell in our tests, it told rightly whether a magnet has a net moment or is an antiferromagnet in 4 of 7, gave moments to 7 of 18 that have no magnetic order, and made weak magnets' moments several times too large. Its competing phases and elements may have used any of our builds. Put on one zero, their energies agreed within 0.13 meV per atom in nine of ten, but about one magnetic run in fifty ended in another state."}, "notes": ["The moments are spins alone, and a site's is that within a sphere whose radius is about 0.4 of its atom's shortest bond.", "A label such as Ba2 counts that element's sites, in the structure's order.", "r²SCAN can give a metal moments that are too large, or that the real one lacks, and can choose the wrong order."], "caution": "Some of these results are doubtful; see the notes after them.", "values": {"magnetic_order": "antiferromagnetic", "kind_of_order_is_decided_in_this_method": true, "net_moment_μB_per_formula_unit": 0.0, "site_moments_μB": {"Ba2": [0.08, -0.08], "La": [1.0, -1.0]}}, "structure": {"cell": {"a": 6.661, "c": 20.546}, "sites": [["Ba", "1a", 0, 0, 0], ["Ba", "2g", 0, 0, 0.2636], ["Sr", "1c", 0.5, 0.5, 0], ["Sr", "1d", 0.5, 0.5, 0.5], ["Sr", "2h", 0.5, 0.5, 0.2593], ["Sr", "4i", 0, 0.5, 0.1296], ["Sr", "4i", 0, 0.5, 0.3874], ["La", "1b", 0, 0, 0.5]], "relaxed_in": "r²SCAN", "starting_structure": "a calculated one from the Alexandria database"}, "ground_state": {"method": "r²SCAN", "program": "dft", "energy_above_hull_meV_per_atom": 34}, "notes_on_the_results": {"notes": ["By their coarse meshes of k-points, the list's energies can be several meV off.", "Spins are opposed in all of the La–La pairs at 6.66 Å and in none at 9.42 Å. The spins form alternating (111) layers, 4.6 Å apart.", "This is the lowest state found from 14 collinear starts. The list's distances and energies, per La, are from rougher runs with fewer k-points, on one structure close to the final one. With the two compared states relaxed and with the full k-points, this state lies 41 meV per La below parallel spins."]}}